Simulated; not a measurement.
{"material": "amorphous SiO₂/largely crystalline HfO₂ with an oxide layer of 75% Be and 25% Tb", "family": "dipole layers between amorphous silica and largely crystalline hafnia", "design": {"dopant": "Be", "codopant": "Tb", "share": 25}, "added_cations_1e14_per_cm2": {"Be": 5.44, "Tb": 1.81}, "method": "Learned potentials made this structure. NEP89 quenched the two films, and PET-MAD relaxed them, and then, with every mass set to 25 u, melted the middle of the stack at 5000 K, held it at 3200 K for 4.5 ps, cooled it to 1400 K in 9 ps and then to 100 K, and relaxed it. r²SCAN in our DFT code at 500 eV (PAW, Γ point, dipole correction) then relaxed it for up to 12 steps, towards 0.12 eV/Å. Atoms tagged 0 stayed where the potentials put them, and those tagged 2 moved as one body. The undoped stacks' and crystalline oxides' values were calculated beforehand in our DFT code, with the same PAW files. A threshold shift is the vacuum step of a blank, which is the same stack with a layer of HfO₂, less this stack's. The learned potential is poor for open 4f shells, so it melted Y in place of Tb, and only the DFT relaxation tells the two apart. There Tb is trivalent, with its 4f electrons held in the core, so their levels are left out of the gap.", "check_against_measurements": "This method missed its check: for six elements, differences between mean shifts were 0.32 V off, where 0.25 was allowed and predicting no change gives 0.44. That supports a large change's direction, and not its size. The other quantities are unchecked. No measured shift was compared for Be. No measured shift was compared for Tb.", "limits": "There is no silicon channel, gate metal or fixed charge, and the layer was put at the interface by hand. The potentials have no explicit long-range electrostatics. PET-MAD's energies favour large dipoles more than r²SCAN's do, so it probably exaggerates differences between layers. The slab's free faces can set its gap. The melt's height is fixed by an assumed volume for each oxide, which the added thickness mostly repeats.", "note": "This is one small glass. Its step scatters from glass to glass by 0.6 to 1.2 V, depending on the layer, so only the mean of many is a prediction. A state's shares are as our DFT code divides it among the atoms, and another division would give other shares.", "caution": "Some of these results are doubtful; see the notes after them.", "zero_of_the_shifts": "The blank only adds HfO₂ to HfO₂, which should shift nothing, yet its vacuum step lies 0.26 ± 0.05 V from that of the stack with no layer, for an unknown cause. So the zero of these shifts is unsure by about that much, and those from the blank were mostly more negative than the measured ones. This layer's mean shift is negative from the blank and positive from the stack with no layer, so the calculation doesn't show which way it moves a threshold.", "threshold_shift_of_all_cells_V": {"mean": -0.131, "standard_error": 0.073, "cells": 128, "mean_from_the_stack_with_no_layer": 0.133}, "r2SCAN": {"vacuum_step_hafnia_less_silica_eV": -1.248, "slab_gap_eV": 4.04, "highest_filled_state_shares": {"O": 0.95, "Si": 0.0, "Hf": 0.05, "Tb": 0.0, "Be": 0.0}, "lowest_empty_state_shares": {"O": 0.41, "Si": 0.0, "Hf": 0.59, "Tb": 0.0, "Be": 0.0}, "threshold_shift_V": 0.018, "largest_force_left_eV_per_angstrom": 0.081, "dopants": {"Be": {"effective_coordination_number": 3.35, "oxygen_bond_angstrom": 1.586, "share_of_its_oxygens_on_Si": 0.22, "share_of_its_oxygens_on_Hf": 0.72}, "Tb": {"effective_coordination_number": 5.01, "oxygen_bond_angstrom": 2.256, "share_of_its_oxygens_on_Si": 0.2, "share_of_its_oxygens_on_Hf": 0.7}}, "Si_O_Si_bridges": 45, "oxygens_on_one_Si": 6, "O_O_bonds": 0}, "structure_from_the_learned_potentials": {"cell_angstrom": [10.5, 10.5, 28.0], "elements": "O Si O O Si Si O O O O O Si O Si O Si O O Si O O O O Si Si O Si O Si O Si O O O Si Si O O Si O O O Si O Si O Si Si Si O O O Si Si O O O Si O O O O O O O Si O O O O O O O O O Hf Hf O O O O O O O O Hf O O O O O O O Hf O O O O O O Hf Hf O O O O Hf O Hf Hf O O O Hf Hf O O O O Hf O O O Hf O Hf O O O Hf Hf Hf O Hf O Hf O Hf Hf Hf Hf O O Hf O O Tb O Be O O Be Tb Be O Be O Be O Be O", "tags": "10000011001001100010110110111100101010111001000100110000111000100000101021221112222212211222121221111221111112211112122111212222222222111122111111111111111111111", "positions_angstrom": [[8.327, 9.246, 9.704], [5.124, 1.172, 6.278], [5.323, 3.706, 8.616], [8.865, 1.651, 5.981], [7.66, 2.62, 6.5], [10.136, 1.412, 6.951], [7.606, 2.895, 12.38], [4.034, 0.452, 10.324], [8.237, 4.099, 6.247], [4.528, 6.225, 8.622], [1.872, 7.842, 11.933], [8.641, 9.618, 8.108], [7.549, 8.554, 5.256], [3.306, 1.46, 12.911], [2.688, 2.795, 12.2], [0.167, 6.698, 8.642], [8.772, 8.165, 7.406], [3.753, 8.69, 9.083], [3.015, 10.068, 9.432], [9.89, 0.076, 7.829], [10.33, 6.587, 12.885], [4.878, 1.305, 12.571], [0.75, 8.021, 7.846], [10.124, 0.108, 13.723], [1.577, 9.44, 11.871], [2.434, 0.303, 8.142], [7.172, 8.639, 10.774], [7.366, 7.704, 12.066], [2.2, 3.784, 10.964], [3.395, 4.278, 10.029], [5.025, 7.752, 8.666], [9.002, 6.321, 5.438], [6.204, 1.834, 10.328], [10.246, 2.674, 7.98], [8.926, 2.401, 11.663], [6.013, 2.256, 8.813], [0.793, 0.234, 14.833], [3.163, 4.462, 7.219], [10.235, 2.651, 9.647], [9.517, 3.688, 10.749], [6.361, 9.956, 11.355], [3.552, 1.296, 5.898], [1.809, 5.321, 6.916], [2.592, 10.451, 12.736], [9.44, 5.14, 6.466], [1.423, 5.681, 8.469], [2.34, 0.419, 6.532], [0.809, 6.601, 11.626], [8.935, 7.883, 5.797], [7.305, 10.165, 7.383], [1.698, 9.863, 10.333], [8.249, 3.022, 14.875], [4.047, 4.688, 8.611], [1.264, 8.144, 6.297], [5.156, 1.198, 7.916], [0.493, 4.634, 6.196], [6.156, 7.856, 9.772], [5.406, 0.702, 11.156], [9.413, 1.398, 10.419], [9.471, 5.82, 7.943], [0.996, 1.225, 6.126], [10.416, 8.448, 5.393], [0.106, 9.768, 12.427], [2.024, 6.709, 6.05], [6.22, 2.295, 5.788], [6.49, 9.203, 6.335], [7.465, 2.416, 8.104], [5.609, 8.139, 7.191], [0.016, 6.939, 10.228], [2.268, 9.375, 6.009], [1.296, 2.799, 10.043], [5.518, 10.246, 5.6], [4.498, 5.103, 22.694], [5.804, 4.968, 19.193], [6.983, 10.352, 20.926], [8.458, 3.352, 22.313], [10.0, 6.632, 18.178], [5.199, 7.66, 18.261], [8.324, 7.812, 17.959], [1.733, 3.349, 20.927], [4.5, 8.601, 22.69], [6.98, 3.353, 20.93], [9.705, 3.361, 20.726], [4.501, 1.602, 22.691], [3.222, 9.057, 18.509], [5.868, 5.103, 21.221], [4.458, 10.354, 20.734], [3.136, 2.235, 18.418], [5.903, 3.111, 16.706], [1.733, 6.849, 20.93], [2.058, 1.597, 22.741], [9.753, 1.604, 22.679], [8.109, 0.017, 17.115], [0.619, 5.099, 21.212], [3.028, 9.432, 15.535], [7.312, 8.603, 22.742], [2.057, 5.097, 22.742], [0.962, 2.933, 17.066], [8.398, 2.789, 17.603], [5.688, 1.648, 19.074], [8.064, 4.482, 16.293], [0.622, 8.598, 21.21], [4.454, 6.854, 20.735], [8.434, 5.225, 18.483], [10.43, 7.916, 16.308], [3.134, 5.137, 18.798], [1.648, 8.983, 17.011], [3.043, 1.615, 14.506], [6.82, 6.464, 18.355], [0.623, 1.598, 21.209], [7.313, 1.601, 22.74], [1.928, 0.35, 17.523], [2.938, 7.205, 16.934], [8.455, 8.935, 16.117], [4.413, 3.763, 18.32], [2.058, 8.6, 22.741], [0.153, 3.95, 14.295], [6.982, 6.852, 20.931], [1.735, 10.35, 20.924], [10.088, 3.438, 18.516], [8.453, 6.102, 14.948], [1.983, 5.716, 15.014], [9.751, 5.104, 22.686], [6.822, 1.47, 17.44], [9.753, 8.6, 22.682], [8.459, 6.85, 22.314], [4.453, 3.357, 20.736], [9.706, 6.853, 20.725], [7.311, 5.102, 22.744], [3.203, 3.348, 22.32], [8.459, 10.35, 22.311], [5.87, 1.601, 21.219], [9.709, 10.353, 20.725], [3.205, 10.348, 22.317], [1.017, 7.938, 18.793], [0.029, 5.94, 14.725], [3.931, 4.555, 16.277], [3.103, 7.039, 18.997], [3.205, 6.848, 22.32], [5.871, 8.602, 21.219], [4.688, 8.448, 16.348], [0.485, 1.786, 19.164], [0.507, 5.146, 19.149], [3.911, 0.396, 18.598], [4.556, 6.955, 15.0], [9.765, 1.695, 13.074], [6.595, 6.741, 13.96], [1.538, 5.136, 11.554], [9.6, 2.882, 14.188], [6.422, 5.618, 16.628], [8.87, 9.902, 14.404], [3.346, 6.111, 15.713], [2.081, 3.51, 15.376], [2.353, 0.159, 14.788], [6.199, 4.453, 14.344], [5.431, 4.374, 15.758], [10.032, 5.154, 16.692], [1.555, 1.792, 18.0], [6.617, 8.41, 15.573], [7.174, 3.39, 13.768], [5.189, 0.019, 17.107]]}, "structure_after_r2SCAN": {"cell_angstrom": [10.5, 10.5, 28.0], "elements": "O Si O O Si Si O O O O O Si O Si O Si O O Si O O O O Si Si O Si O Si O Si O O O Si Si O O Si O O O Si O Si O Si Si Si O O O Si Si O O O Si O O O O O O O Si O O O O O O O O O Hf Hf O O O O O O O O Hf O O O O O O O Hf O O O O O O Hf Hf O O O O Hf O Hf Hf O O O Hf Hf O O O O Hf O O O Hf O Hf O O O Hf Hf Hf O Hf O Hf O Hf Hf Hf Hf O O Hf O O Tb O Be O O Be Tb Be O Be O Be O Be O", "tags": "10000011001001100010110110111100101010111001000100110000111000100000101021221112222212211222121221111221111112211112122111212222222222111122111111111111111111111", "positions_angstrom": [[8.325, 9.307, 9.7], [5.124, 1.172, 6.278], [5.323, 3.706, 8.616], [8.865, 1.651, 5.981], [7.66, 2.62, 6.5], [10.136, 1.412, 6.951], [7.499, 3.104, 12.253], [4.003, 0.469, 10.312], [8.237, 4.099, 6.247], [4.528, 6.225, 8.622], [1.796, 7.98, 11.968], [8.641, 9.618, 8.108], [7.549, 8.554, 5.256], [3.262, 1.583, 12.863], [2.663, 2.96, 12.213], [0.167, 6.698, 8.642], [8.772, 8.165, 7.406], [3.753, 8.69, 9.083], [3.004, 10.062, 9.424], [9.89, 0.076, 7.829], [10.194, 6.748, 12.772], [4.833, 1.382, 12.542], [0.75, 8.021, 7.846], [10.018, 0.349, 13.593], [1.504, 9.577, 11.833], [2.434, 0.303, 8.142], [7.169, 8.698, 10.744], [7.404, 7.782, 12.023], [2.156, 3.904, 10.954], [3.379, 4.317, 10.023], [5.025, 7.752, 8.666], [9.002, 6.321, 5.438], [6.195, 1.826, 10.321], [10.246, 2.674, 7.98], [8.833, 2.602, 11.579], [6.013, 2.256, 8.813], [0.654, 0.472, 14.737], [3.163, 4.462, 7.219], [10.202, 2.733, 9.628], [9.466, 3.84, 10.64], [6.303, 9.971, 11.35], [3.552, 1.296, 5.898], [1.809, 5.321, 6.916], [2.508, 10.629, 12.633], [9.44, 5.14, 6.466], [1.423, 5.681, 8.469], [2.34, 0.419, 6.532], [0.766, 6.729, 11.604], [8.935, 7.883, 5.797], [7.305, 10.165, 7.383], [1.656, 9.881, 10.275], [8.112, 3.272, 14.748], [4.047, 4.688, 8.611], [1.264, 8.144, 6.297], [5.156, 1.198, 7.916], [0.493, 4.634, 6.196], [6.17, 7.889, 9.75], [5.362, 0.725, 11.15], [9.324, 1.532, 10.396], [9.471, 5.82, 7.943], [0.996, 1.225, 6.126], [10.416, 8.448, 5.393], [0.032, 9.977, 12.334], [2.024, 6.709, 6.05], [6.22, 2.295, 5.788], [6.49, 9.203, 6.335], [7.465, 2.416, 8.104], [5.609, 8.139, 7.191], [0.001, 7.025, 10.193], [2.268, 9.375, 6.009], [1.248, 2.884, 10.078], [5.518, 10.246, 5.6], [4.421, 5.45, 22.443], [5.731, 5.29, 18.952], [6.905, 10.699, 20.676], [8.38, 3.699, 22.062], [9.874, 6.959, 18.0], [5.053, 7.95, 18.046], [8.208, 8.151, 17.78], [1.655, 3.696, 20.677], [4.423, 8.948, 22.44], [6.902, 3.7, 20.68], [9.628, 3.708, 20.475], [4.423, 1.949, 22.44], [3.132, 9.374, 18.218], [5.79, 5.45, 20.97], [4.38, 10.701, 20.483], [3.052, 2.561, 18.166], [5.847, 3.453, 16.496], [1.655, 7.196, 20.679], [1.981, 1.944, 22.49], [9.675, 1.951, 22.429], [8.015, 0.331, 16.88], [0.542, 5.446, 20.962], [2.888, 9.671, 15.336], [7.235, 8.95, 22.491], [1.98, 5.444, 22.492], [0.888, 3.232, 16.805], [8.309, 3.078, 17.457], [5.598, 1.978, 18.826], [7.916, 4.761, 16.157], [0.545, 8.945, 20.96], [4.377, 7.201, 20.484], [8.303, 5.574, 18.281], [10.299, 8.155, 16.113], [3.076, 5.47, 18.601], [1.502, 9.283, 16.809], [2.988, 1.789, 14.447], [6.693, 6.813, 18.118], [0.545, 1.945, 20.959], [7.236, 1.948, 22.49], [1.863, 0.677, 17.247], [2.751, 7.489, 16.737], [8.315, 9.217, 15.933], [4.332, 4.085, 18.109], [1.981, 8.947, 22.49], [0.022, 4.206, 14.161], [6.904, 7.199, 20.68], [1.658, 10.697, 20.674], [10.034, 3.766, 18.26], [8.327, 6.347, 14.834], [1.868, 6.004, 14.806], [9.674, 5.451, 22.436], [6.732, 1.785, 17.202], [9.675, 8.948, 22.431], [8.381, 7.197, 22.064], [4.375, 3.704, 20.485], [9.628, 7.2, 20.475], [7.233, 5.449, 22.493], [3.126, 3.695, 22.069], [8.382, 10.698, 22.06], [5.792, 1.948, 20.968], [9.631, 10.7, 20.475], [3.128, 10.695, 22.066], [0.872, 8.32, 18.604], [-0.097, 6.198, 14.631], [3.819, 4.852, 16.075], [2.978, 7.358, 18.787], [3.127, 7.195, 22.069], [5.793, 8.95, 20.968], [4.544, 8.755, 16.164], [0.436, 2.117, 18.915], [0.442, 5.496, 18.909], [3.81, 0.718, 18.346], [4.402, 7.247, 14.833], [9.676, 1.938, 12.985], [6.447, 6.954, 13.846], [1.528, 5.277, 11.535], [9.482, 3.132, 14.101], [6.286, 5.945, 16.401], [8.728, 10.158, 14.209], [3.202, 6.413, 15.53], [2.02, 3.784, 15.107], [2.211, 0.45, 14.779], [6.047, 4.694, 14.137], [5.31, 4.676, 15.554], [9.916, 5.386, 16.554], [1.488, 2.112, 17.743], [6.488, 8.689, 15.424], [7.051, 3.631, 13.624], [5.085, 0.34, 16.862]]}, "notes_on_the_results": {"known_limit": "Where our DFT code holds a lanthanide's 4f shell in the core, it uses pslibrary's PAW files with an added f projector. That projector was set by agreement with VASP, so a repeat in VASP isn't wholly independent. "}, "run_times": ["melt and quench of 2 cells with the learned potential PET-MAD, 64 runs (161 atoms): 2,638 to 6,477 s each on 4 vCPUs (AMD EPYC, Intel Xeon).", "r²SCAN relaxation in our DFT code, 128 runs (161 atoms): 132 to 972 s each on 16 vCPUs (AMD EPYC, Intel Xeon).", "HSE06 single point in our DFT code, 4 runs (161 atoms): 801 to 875 s each on 16 vCPUs (AMD EPYC, Intel Xeon)."]}